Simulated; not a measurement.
{"film": "amorphous In–Ga–Zn oxide (In:Ga:Zn = 1:1:4)", "defect": "one H in an oxygen vacancy", "method": "Plane-wave PAW DFT in VASP 6.6.1, with the potentials In_d, Ga_d_GW, Zn, O and H, at 450 eV, in a periodic amorphous cell of about 72 metal atoms, made self-consistent at the one k-point (¼, ¼, ¼). Each run begins with a rough one in PBEsol, which in a charged cell gives a BRMIX warning, as it starts from neutral atoms. Every run is a single point at a structure that r²SCAN relaxed in our DFT code, in a cell that a learned potential had quenched. A defect's structure is a minimum from a search about one site. It needn't be the lowest there, nor its charge the stable one. The cell has one defect for about 100 O, and a uniform background cancels any charge. Its O are matched to the perfect film's by the least movement, which also names any vacant site, and a distance from the defect is from the nearest of that site and its H. r²SCAN and LAK are meta-GGAs, and HSE06 is a screened hybrid. A shift is a core electron's binding energy, as XPS sees it, less its element's mean in the perfect cell. An initial-state shift has no hole, and is that of the depth of r²SCAN's 1s level, for the metals too. A shift with the hole comes from the cost in total energy of taking an electron from one atom's O 1s, In 3d, Ga 2p or Zn 2p shell and out of the cell, while the valence electrons relax, without spin, and the atoms and the other core electrons are held. That cost less the 1s level's depth is set against its mean over eight O, or two atoms of that metal, drawn at random from the perfect cell, and the difference is added to the initial-state shift. A defect's cell is aligned with the perfect one on the levels of the half of the atoms that lie furthest from the defect. The atoms described are any hydroxyl's O, the nearest metal to any H on metal and, where electrons are trapped, the nearby metal or pair of metals whose spheres gain most s electrons in r²SCAN. Beside an H, those must also match the metals that hold the electrons in our DFT code. If that leaves no O or no metal, the most changed one is added, which is that within 4 Å whose 1s level the defect moves most, up or down. In, Ga and Zn count as bonded to O within 2.65, 2.35 and 2.5 Å, and to H within 2.45, 2.2 and 2.25, and H to O within 1.3.", "film's_making": "The film is modelled by 6 cubic, periodic and stoichiometric cells of 156 atoms, with no surface and no hydrogen of their own. A learned potential cooled each from a melt, at 10 K/ps from 1,900 to 700 K, at no pressure. 2 more of this film's cells were dropped for beginning to crystallise. r²SCAN relaxed the cells to zero pressure, though a cube keeps a shear stress of about 1 GPa, and aged them: it put a vacancy (neutral, and +2) or a proton at each O, or a hydride beside each metal atom, relaxed, undid that and relaxed again, and kept any form that was over 0.04 eV lower with no O–O or metal–metal bond. A wider search can still find lower ones. A sputtered or ALD film isn't made so, and its structure may differ.", "known_errors": "An initial-state shift can have the wrong sign beside a defect: in our first 450 or so defects, r²SCAN's hole added 0.4 to 1.0 eV at a hydroxyl, and took 0.3 to 1.0 eV from a metal with trapped electrons, 0.2 ± 0.1 from a hydride's metal and 0.1 ± 0.2 from an O beside a vacancy. Beside a charged defect that was alone, with no free carriers, the shifts would be roughly 0.2 eV higher for each positive charge and lower for each negative one, which can be 100% of them, and that isn't added. The few drawn atoms leave the zero of the shifts with a hole unsure by about 0.04 eV, or 8% of a shift of 0.5 eV. In five defects' cells, a cutoff of 600 eV or four k-points moved r²SCAN's shifts by at most 0.01 eV, or 2% of their mean size. Between gases, such shifts were within about 5% of those of PySCF with all electrons, though each metal had only two or three gases. No larger cell was tried, and no second code has repeated a film.", "lab_check": "Against hydroxyls' measured O 1s shifts in eight crystalline hydroxides and oxyhydroxides, r²SCAN's were 14% (0.16 eV) off on average, mostly too small, which passes our bar of 25%. LAK's and HSE06's were 12% off. In amorphous InGaZnO₄, ZnGa₂O₄ and ZnAl₂O₄, seven separations of O 1s from a metal's line, less the same in that metal's own oxide, were 92% (0.23 eV) off in r²SCAN, which misses that bar, though the sources themselves scatter by 0.1 to 0.3 eV. The shifts of metal–metal bonds in GaSe and InSe had the right sign and were 33% too small, but are too few for a test. No shift at a vacancy or a hydride was checked.", "series": "XPS shifts: single H atoms in oxygen vacancies in amorphous In–Ga–Zn oxide (In:Ga:Zn = 1:1:4)", "cell": {"name": "cell 6, site 118", "atoms_with_no_defect": "In12 Ga12 Zn48 O84", "side_Å": 12.51, "film's_density_g/cm³": 5.7}, "charge": "−1", "hydrogen_is": "H on metal", "metals_about_the_vacant_site_in_the_perfect_film": "In2Zn2", "atoms_within_4_Å_of_the_defect_or_described_below,_by_their_numbers_in_this_cell,_xyz_in_Å": "the vacant site: 3.50 0.65 0.41; H 155: 0.00 0.00 0.00; Zn 53: -1.38 -0.59 -0.44; In 8: 3.62 2.39 0.14; In 10: 1.79 0.49 -0.79; Zn 46: 0.44 -0.46 2.19; O 110: 1.93 -0.91 1.01; Zn 62: 3.43 -0.88 2.17; Zn 51: 4.61 -0.90 -1.12; O 81: -0.64 1.18 2.15; O 107: 0.38 2.48 -0.87; O 88: 4.43 -1.85 0.63; Zn 34: -0.64 2.50 0.74; O 138: -1.99 0.73 -1.81; O 128: -1.14 -1.82 -1.93; O 144: -0.65 -2.16 1.82; O 116: 4.85 0.64 -2.16; O 98: 2.64 3.07 1.88; O 143: 2.77 -1.40 -1.63; O 149: 5.72 2.69 0.13; O 86: 1.19 0.57 -2.87; O 100: 5.27 2.06 2.94; O 99: -3.23 -1.34 -0.18; In 2: 2.61 -2.75 0.00; Zn 48: 6.09 2.00 -1.60; In 4: -0.76 2.22 -2.67; O 72: 3.38 3.79 -1.44; O 89: 1.84 0.09 3.63; Zn 61: -3.38 1.45 -0.49; Zn 38: -5.76 2.03 1.75; O 84: 0.65 -3.68 -0.74; In 3: 2.36 2.14 3.75; Ga 14: 0.04 -3.68 1.10; O 109: 4.43 -1.07 3.78; O 78: -2.54 3.05 0.14", "about_this_form": ["In r²SCAN this form's highest filled level lies over the conduction edge or within 0.3 eV of it, so in a larger cell the band may take its electrons.", "Its H is bonded as at charge +1, and metals nearby trap the two further electrons. Except in Ga-rich films with no In, such forms nearly always lie over their site's form at +1 in HSE06, even with the Fermi level at the conduction edge."], "atoms": [{"line": "O 1s of atom 84", "is": "the most changed O within 4 Å", "neighbours_(and_how_many_O_each_metal_has)": "Ga at 1.94 Å (4 O), Ga at 1.97 Å (4 O), Zn at 2.05 Å (4 O), In at 2.28 Å (6 O)", "from_the_defect_Å": 3.81, "in_the_perfect_film": "Ga at 1.88 Å (4 O), Zn at 1.95 Å (4 O), In at 2.16 Å (6 O)", "moved_from_there_Å": 0.2, "initial-state_shift_in_r²SCAN_eV": 0.44, "of_which_the_change_from_the_perfect_film_eV": 0.56, "shift_with_the_hole_eV": {"r²SCAN": 0.39, "LAK": 0.41, "HSE06": 0.41}}, {"line": "Zn 2p of atom 53", "is": "the nearest metal to an H on metal", "neighbours": "O at 1.94, 2.00 and 2.01 Å; H at 1.57 Å; nearest metal Zn at 2.85 Å", "from_the_defect_Å": 1.57, "in_the_perfect_film": "O at 1.97, 1.98, 2.07, 2.15 and 2.48 Å; nearest metal Zn at 2.89 Å", "moved_from_there_Å": 0.4, "initial-state_shift_in_r²SCAN_eV": 0.48, "of_which_the_change_from_the_perfect_film_eV": 0.31, "shift_with_the_hole_eV": {"r²SCAN": 0.04, "LAK": 0.02, "HSE06": 0.01}}, {"line": "In 3d of atom 8", "is": "a metal with a share of the trapped electrons", "neighbours": "O at 2.11, 2.12 and 2.12 Å; nearest metal In at 2.80 Å", "from_the_defect_Å": 1.77, "in_the_perfect_film": "O at 2.03, 2.06, 2.09, 2.13 and 2.48 Å; nearest metal Zn at 3.17 Å", "moved_from_there_Å": 0.67, "s_electrons_gained_in_r²SCAN": 0.14, "initial-state_shift_in_r²SCAN_eV": -0.35, "of_which_the_change_from_the_perfect_film_eV": 0.15, "shift_with_the_hole_eV": {"r²SCAN": -0.85, "LAK": -0.92, "HSE06": -0.89}}, {"line": "In 3d of atom 10", "is": "a metal with a share of the trapped electrons", "neighbours": "O at 2.17, 2.28, 2.29 and 2.44 Å; H at 2.02 Å; nearest metal In at 2.80 Å", "from_the_defect_Å": 2.02, "in_the_perfect_film": "O at 2.08, 2.11, 2.13, 2.19 and 2.27 Å; nearest metal Zn at 3.03 Å", "moved_from_there_Å": 0.16, "s_electrons_gained_in_r²SCAN": 0.09, "initial-state_shift_in_r²SCAN_eV": -0.01, "of_which_the_change_from_the_perfect_film_eV": 0.3, "shift_with_the_hole_eV": {"r²SCAN": -0.65, "LAK": -0.68, "HSE06": -0.71}}], "other_atoms_within_4_Å": {"columns": "the atom (and its neighbours), its distance from the defect in Å, its initial-state shift in r²SCAN, and the change in that from the perfect film, in eV", "rows": ["Zn 46 (4 O) 2.28 -0.16 -0.12", "O 110 (In2Zn2) 2.29 -0.58 -0.24", "Zn 62 (4 O) 2.33 0.63 0.29", "Zn 51 (4 O, was 5 O) 2.44 -0.11 0.46", "O 81 (GaZn2) 2.54 -0.31 -0.07", "O 107 (In2Zn2) 2.65 -0.42 -0.41", "O 88 (InZn3) 2.68 -0.26 0.06", "Zn 34 (4 O) 2.68 -0.15 -0.09", "O 138 (In2Zn2) 2.79 -0.64 -0.29", "O 128 (In2GaZn) 2.89 -0.06 -0.07", "O 144 (GaZn2, was GaZn3) 2.90 -0.07 0.00", "O 116 (GaZn2) 2.90 -0.48 0.19", "O 98 (In2Zn) 2.96 -0.52 -0.28", "O 143 (In2Zn2) 2.98 -0.56 0.09", "O 149 (InZn3) 3.03 -0.11 0.00", "O 86 (In2Zn2) 3.16 -0.40 -0.22", "O 100 (Zn3, was InZn3) 3.40 -0.68 -0.54", "O 99 (InGaZn2) 3.50 0.18 0.09", "In 2 (6 O) 3.54 -0.30 -0.11", "Zn 48 (4 O) 3.55 -0.51 0.04", "In 4 (6 O) 3.56 -0.28 -0.34", "O 72 (InZn2) 3.64 -0.91 -0.29", "O 89 (In2Zn2) 3.67 -0.37 -0.48", "Zn 61 (4 O) 3.71 0.01 0.17", "Zn 38 (4 O) 3.77 -0.25 -0.19", "In 3 (5 O) 3.83 -0.21 -0.14", "Ga 14 (4 O) 3.84 0.20 0.26", "O 109 (InZn3) 3.90 0.34 0.10", "O 78 (Zn4) 3.97 0.05 -0.01"]}, "initial-state_shifts_in_r²SCAN_of_the_cell's_83_O": {"mean_change_from_the_perfect_film_of_the_19_within_4_Å_eV": -0.1, "greatest_eV": {"here": 0.72, "at_the_same_sites_in_the_perfect_film": 0.64}, "number_over_+0.8_eV": {"here": 0, "at_the_same_sites_in_the_perfect_film": 0}}, "rough_addition_to_the_shifts_beside_the_defect_if_it_were_alone,_with_no_background_or_free_carriers,_as_a_point_charge_in_the_film's_calculated_static_permittivity_eV": -0.22, "mean_seconds_for_one_hole_on_16_vCPUs,_with_the_last_two_starting_from_r²SCAN's_orbitals": {"the start in PBEsol": 253, "r²SCAN": 390, "LAK": 485, "HSE06": 2432}, "run_times": ["r²SCAN ground state, with core levels and field gradients, in VASP, 2 runs (156 atoms): 688 to 728 s each on 16 vCPUs (AMD EPYC, Intel Xeon).", "single points with a core hole in r²SCAN, then LAK, then HSE06, in VASP, 4 runs (156 atoms): 3,139 to 3,998 s each on 16 vCPUs (AMD EPYC, Intel Xeon).", "LAK ground state, with core levels and field gradients, in VASP (156 atoms): 748 s on 16 vCPUs (AMD EPYC).", "HSE06 ground state, with core levels and field gradients, in VASP (156 atoms): 3,238 s on 16 vCPUs (AMD EPYC)."]}